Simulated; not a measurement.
{"formula": "CdS", "space_group": "R3m", "property": "Raman spectrum", "method": {"name": "harmonic modes at Γ, from force constants by displacements in r²SCAN+rVV10, and Born charges and Raman tensors by perturbation theory in r²SCAN, with Placzek's formula for a powder's areas at 532 nm and 300 K, off resonance", "program": "The DFT code, with our own scripts for the modes, their symmetries and their areas", "known_error": "In our tests on 40 insulators, half of 110 measured Raman lines were met within 1.4%, and nine in ten within 7%; the line of largest area was the one that is measured strongest in 8 of 10 crystals (whose spectra we took from memory), and no efficiency was set against a measured one."}, "notes": ["Strongest means of largest area. Widths aren't calculated, and a narrow line may stand taller.", "Only a few kinds of bond are examined in naming a mode's motion, so it may also stretch others.", "Polar modes are given at their transverse frequencies, with only the Raman area that is scattered within about 15 cm⁻¹ of those. Their longitudinal and oblique waves scatter at other frequencies, and are left out of the lines, the total and the shares.", "Stability away from Γ wasn't calculated.", "The remaining notes are on the crystal's structure and ground state.", "The gap in r²SCAN+rVV10 is typically 20 to 30% too narrow, by our tests."], "caution": "Some of these results are doubtful; see the notes after them.", "structure": {"cell": {"a": 4.14, "c": 40.48}, "sites": [["Cd", "3a", 0, 0, 0], ["Cd", "3a", 0, 0, 0.1667], ["Cd", "3a", 0, 0, 0.4167], ["Cd", "3a", 0, 0, 0.5833], ["S", "3a", 0, 0, 0.0626], ["S", "3a", 0, 0, 0.2293], ["S", "3a", 0, 0, 0.4794], ["S", "3a", 0, 0, 0.646]], "relaxed_in": "r²SCAN+rVV10", "starting_structure": "a calculated one from the Alexandria database"}, "values": {"lines_allowed_by_symmetry": 14, "strongest_line_cm-1": 236, "strongest_line_percent_of_area": 36, "strongest_line_efficiency_1e-9_per_cm_per_sr": 58, "total_efficiency_1e-9_per_cm_per_sr": 160, "lines": [{"frequency_cm-1": 32, "symmetry": "E", "area_percent_of_strongest": null, "kinetic_energy_and_motion": "Cd 81%, S 19%"}, {"frequency_cm-1": 32, "symmetry": "E", "area_percent_of_strongest": null, "kinetic_energy_and_motion": "Cd 81%, S 19%"}, {"frequency_cm-1": 39, "symmetry": "E", "area_percent_of_strongest": null, "kinetic_energy_and_motion": "Cd 83%, S 17%"}, {"frequency_cm-1": 99, "symmetry": "A1", "area_percent_of_strongest": "<1", "kinetic_energy_and_motion": "Cd 87%"}, {"frequency_cm-1": 99, "symmetry": "A1", "area_percent_of_strongest": 2, "kinetic_energy_and_motion": "Cd 87%"}, {"frequency_cm-1": 136, "symmetry": "A1", "area_percent_of_strongest": "<1", "kinetic_energy_and_motion": "Cd 97%"}, {"frequency_cm-1": 232, "symmetry": "A1", "area_percent_of_strongest": 82, "kinetic_energy_and_motion": "S 78%, Cd 22%; stretches Cd–S"}, {"frequency_cm-1": 236, "symmetry": "E", "area_percent_of_strongest": 100, "kinetic_energy_and_motion": "S 78%, Cd 22%; stretches Cd–S"}, {"frequency_cm-1": 244, "symmetry": "E", "area_percent_of_strongest": 62, "kinetic_energy_and_motion": "S 81%, Cd 19%; stretches Cd–S"}, {"frequency_cm-1": 245, "symmetry": "E", "area_percent_of_strongest": 2, "kinetic_energy_and_motion": "S 81%, Cd 19%; stretches Cd–S"}, {"frequency_cm-1": 253, "symmetry": "E", "area_percent_of_strongest": 11, "kinetic_energy_and_motion": "S 83%, Cd 17%; stretches Cd–S"}, {"frequency_cm-1": 298, "symmetry": "A1", "area_percent_of_strongest": 13, "kinetic_energy_and_motion": "S 87%; stretches Cd–S"}, {"frequency_cm-1": 298, "symmetry": "A1", "area_percent_of_strongest": 8, "kinetic_energy_and_motion": "S 87%; stretches Cd–S"}, {"frequency_cm-1": 301, "symmetry": "A1", "area_percent_of_strongest": "<1", "kinetic_energy_and_motion": "S 97%; stretches Cd–S"}], "optical_modes_by_where_symmetry_allows_them": {"Raman and infrared": "7A1 + 7E"}, "mean_electronic_permittivity": 5.44}, "measured": ["Measured on CdS (P63mc): electronic permittivity 5.24.", "Measured on CdS (wurtzite, P63mc): electronic permittivity 5.4.", "Measured on CdS (wurtzite, P63mc): electronic permittivity 5.2 (averaged)."], "ground_state": {"method": "r²SCAN+rVV10", "program": "dft", "energy_above_hull_meV_per_atom": 0, "magnetic_order": "none"}, "notes_on_the_results": {"notes": ["Its lines under 50 cm⁻¹ aren't counted among the strongest, in the shares or in the efficiencies. They lie close to the laser's own line, and their areas go nearly as the inverse square of an unsure frequency. As calculated, and in percent of the strongest line above 50 cm⁻¹, those areas are 55 at 32, 4 at 32 and 38 at 39 cm⁻¹.", "The line at 232 cm⁻¹ is 82% as strong as the strongest, so a small error could make them change places.", "For the three strongest lines above 50 cm⁻¹, the sites with at least 15% of the kinetic energy are: S4 (24%), S2 (20%), S1 (19%) and S3 (15%) in the E line at 236 cm⁻¹; S4 (20%), S1 (20%), S2 (19%) and S3 (19%) in the A1 line at 232 cm⁻¹; S3 (53%) and S4 (27%) in the E line at 244 cm⁻¹. An element's sites are numbered in the structure's order.", "With a least direct gap of only 1.56 eV in r²SCAN+rVV10, the Raman strengths are rough, and in our test a gap of 1.2 eV gave ZnO the wrong strongest line. They grow fast as a gap narrows, so any error in the gap shows in them, and a laser of 2.33 eV that is near the real gap, or above it, gives other strengths, by resonance."]}, "run_times": {"this_property": ["r²SCAN+rVV10 finite-difference Γ-point phonons with their ground state (8 atoms, 100 k-points): 25 s on 16 vCPUs (AMD EPYC).", "r²SCAN DFPT permittivity and Born charges with their ground state (8 atoms, 100 k-points, 200-point k-mesh for the density and further k-points of its own for the field's response): 27 s on 16 vCPUs (AMD EPYC).", "r²SCAN DFPT Raman tensors and χ⁽²⁾ with their ground state (8 atoms, 64 k-points, 432-point k-mesh for the density and further k-points of its own for the field's response): 4.0 min on 16 vCPUs (AMD EPYC).", "Together these used 78 vCPU-minutes."]}}